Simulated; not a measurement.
{"material": "P6/mmm LaCu₂(0001) on I4/m Zr₅Te₄(110)", "family": "joints between two conductors", "design": {"substrate": "Zr5Te4", "film": "LaCu2", "fit": 1}, "method": "One abrupt interface between two stoichiometric slabs in vacuum, at 0 K, with the film strained to the substrate. Indices are on the axes of each space group's standard setting. Each crystal was relaxed beforehand in r²SCAN+rVV10 in VASP. The learned potential PET-MAD ranked its faces and endings, and with D3 chose the arrangement, and but for magnetic metals and some other magnets set the film's thinning and inner displacements and each slab's far face, which DFT holds as they are. r²SCAN+rVV10 in our DFT code (PAW, 480 eV, dipole correction) relaxed up to 6 Å on each side of the interface, and the same atoms of each slab alone, for up to three pairs of endings. The values are those of the pair with the highest work of separation less the cost of its two cuts, which is the potential's less what the bare slabs gain in DFT.", "check_against_measurements": {"summary": "The works were compared with published values for 30 pairs. The 6 pairs of solid elements, whose values rest on estimated surface energies, were 0.27 J/m² off (root mean square), but the 24 of a metal on a carbide, nitride or boride, mostly measured as liquid drops and then raised by 28% (the median by which the solid metals' calculated surface energies exceed their liquids' measured surface tensions), were 1.3 J/m² too high on average, and their differences hardly beat predicting none (1.15 against 1.26 J/m²). The work functions of 41 faces, nearly all of elements, were 0.31 eV off, and 0.11 eV too low on average. Works between other compounds, and the distance, are unchecked. About a fifth of the library was added after this comparison: most of its magnets, ordered alloys and semimetals, every crystal of over 24 atoms, and those with Pr, Nd or a noble gas.", "properties": {"work of separation": {"bar": "missed, with an error in a change of 1.18 J/m², against a bar of 0.45 and 1.44 for predicting no change", "least_change_taken_as_resolved": "1.45 J/m²"}, "contact potential": {"bar": "missed, with an error in a change of 0.41 eV, against a bar of 0.30 and 0.82 for predicting no change", "least_change_taken_as_resolved": "0.45 eV"}}}, "warnings": ["Nothing tests how far the two crystals would react in time, or whether this interface could be grown. Other faces, endings or oxygen contents can give very different values."], "substrate": {"formula": "Zr5Te4", "space_group": "I4/m", "lattice_lengths_A": [10.804, 10.804, 3.87], "face": "(110)", "cells_in_the_ending": 1, "outer_planes_before_relaxing": "ZrTe, Te at 0.8 Å, Zr at 2.1 Å, Zr at 2.5 Å", "on_the_relaxed_bare_face": "each element's outermost atom lies at a depth of 0.0 Å for Te and 0.4 Å for Zr", "bare_work_function_eV": 3.61}, "film": {"formula": "LaCu2", "space_group": "P6/mmm", "lattice_lengths_A": [4.283, 4.283, 3.848], "face": "(0001)", "cells_in_the_ending": 1, "outer_planes_before_relaxing": "Cu₂, La at 1.9 Å", "on_the_relaxed_bare_face": "each element's outermost atom lies at a depth of 0.0 Å for Cu and 1.6 Å for La", "note": "The lattice lengths are the unstrained crystal's, and the bare levels the strained film's.", "bare_work_function_eV": 4.35}, "fit": "7 cells of LaCu₂(0001) on 4 of Zr₅Te₄(110), with [1-100] along [001], in 118.3 Å² and 135 atoms; the film is strained by +4.3% and +1.9% in the plane and −4.5% along its normal", "values": {"work_of_separation_J_per_m2": 1.49, "shortest_distance_across_A": 2.61, "contact_potential_eV": 0.74}, "standard_errors": {}, "definitions": {"work_of_separation_J_per_m2": "The energy to part the interface into two relaxed slabs, with the film still strained.", "shortest_distance_across_A": "The shortest distance between an atom of the substrate and one of the film.", "contact_potential_eV": "The film's work function less the substrate's, on the bare faces that join."}, "search": ["the learned potential PET-MAD, with D3's dispersion, relaxed 32 placings of 2 pairs of endings, and has a work of separation of 1.67 J/m² for this one", "Zr₅Te₄ ends, before relaxing and in one cell of its face, in ZrTe, Te at 0.8 Å, Zr at 2.1 Å, Zr at 2.5 Å", "LaCu₂ ends, before relaxing and in one cell of its face, in Cu₂, La at 1.9 Å"], "other_endings": ["in the same DFT with LaCu₂ ending in La, Cu₂ at 1.9 Å, which ranks 0.28 J/m² behind: contact potential −0.87 eV and work of separation 1.20 J/m², with a bare work function of 2.74 eV for LaCu₂ and La–Zr nearest across (its joined cell's furthest atom, of La, moved 0.35 Å)"], "bonding": "shortest distance across 2.61 Å (Cu–Te, the film's atom first); contacts within 1.17 times their covalent radii and 0.7 Å of both atoms' shortest: Cu–Te 11.8 per nm² at 2.61–3.02 Å, Cu–Zr 11.0 per nm² at 2.62–3.11 Å", "structure": {"cell_A": [[7.739, 0.0, 0.0], [3.87, 15.279, 0.0], [0.0, 0.0, 38.4]], "symbols": "Te Zr Te Zr Zr Zr Te Zr Te Te Zr Te Zr Zr Zr Te Zr Te Te Zr Te Zr Zr Zr Te Zr Te Te Zr Te Zr Zr Zr Te Zr Te Te Zr Te Zr Zr Zr Te Zr Te Te Zr Te Zr Zr Zr Te Zr Te Te Zr Te Zr Zr Zr Te Zr Te Te Zr Te Zr Zr Zr Te Zr Te La Cu Cu La Cu Cu La Cu Cu La Cu Cu La Cu Cu La Cu Cu La Cu Cu La Cu Cu La Cu Cu La Cu Cu La Cu Cu La Cu Cu La Cu Cu La Cu Cu La Cu Cu La Cu Cu La Cu Cu La Cu Cu La Cu Cu La Cu Cu La Cu Cu", "substrate_atoms": 72, "positions_from_the_learned_potential_A": [[3.87, 1.68, 7.51], [3.87, 7.19, 7.86], [1.93, 5.06, 8.29], [1.94, 2.44, 9.59], [3.87, 15.27, 10.11], [3.87, 5.18, 10.52], [3.87, 2.54, 11.82], [1.93, 0.45, 12.53], [1.93, 5.88, 12.61], [1.93, 1.76, 15.16], [1.93, 7.19, 15.24], [3.86, 5.1, 15.94], [3.86, 2.47, 17.26], [1.95, 0.03, 17.71], [1.97, 5.21, 18.16], [1.94, 2.56, 19.49], [3.95, 0.49, 20.3], [3.94, 5.94, 20.24], [5.8, 9.32, 7.51], [5.8, 14.83, 7.86], [3.87, 12.7, 8.29], [3.87, 10.07, 9.59], [1.93, 7.63, 10.11], [5.81, 12.82, 10.52], [5.8, 10.18, 11.82], [3.87, 8.09, 12.53], [3.87, 13.52, 12.61], [3.87, 9.4, 15.16], [3.87, 14.83, 15.24], [5.79, 12.74, 15.9], [5.78, 10.11, 17.23], [3.87, 7.66, 17.72], [3.91, 12.86, 18.11], [3.87, 10.23, 19.47], [5.87, 8.17, 20.27], [5.79, 13.59, 20.24], [7.74, 1.68, 7.51], [7.74, 7.19, 7.86], [5.8, 5.06, 8.29], [5.81, 2.44, 9.59], [7.74, 15.27, 10.11], [7.74, 5.18, 10.52], [7.74, 2.54, 11.82], [5.8, 0.45, 12.53], [5.8, 5.88, 12.61], [5.8, 1.76, 15.16], [5.8, 7.19, 15.24], [7.76, 5.1, 15.95], [7.76, 2.45, 17.25], [5.8, 0.02, 17.73], [5.81, 5.21, 18.1], [5.81, 2.6, 19.45], [7.69, 0.47, 20.25], [7.73, 5.88, 20.18], [9.67, 9.32, 7.51], [9.67, 14.83, 7.86], [7.74, 12.7, 8.29], [7.74, 10.07, 9.59], [5.8, 7.63, 10.11], [9.68, 12.82, 10.52], [9.67, 10.18, 11.82], [7.74, 8.09, 12.53], [7.74, 13.52, 12.61], [7.74, 9.4, 15.16], [7.74, 14.83, 15.24], [9.67, 12.74, 15.96], [9.7, 10.09, 17.24], [7.74, 7.67, 17.72], [7.67, 12.88, 18.11], [7.72, 10.27, 19.38], [9.59, 8.16, 20.23], [9.63, 13.43, 20.14], [4.89, 14.59, 30.89], [7.48, 14.59, 29.33], [2.31, 1.49, 29.33], [4.88, 14.59, 27.47], [7.48, 14.57, 25.43], [2.27, 1.45, 25.73], [4.81, 14.52, 23.87], [7.43, 14.6, 22.77], [2.09, 1.42, 22.09], [4.89, 1.49, 30.89], [7.48, 1.49, 29.33], [6.18, 3.68, 29.33], [4.88, 1.49, 27.47], [7.43, 1.5, 25.56], [6.15, 3.71, 25.73], [4.74, 1.71, 23.92], [7.37, 1.54, 22.64], [6.16, 3.62, 22.03], [4.89, 5.86, 30.89], [7.48, 5.86, 29.33], [6.18, 8.04, 29.33], [4.88, 5.86, 27.47], [7.42, 5.87, 25.32], [6.16, 8.04, 25.5], [4.62, 5.67, 23.79], [7.38, 5.82, 22.73], [6.21, 7.98, 22.89], [1.02, 3.68, 30.89], [3.61, 3.68, 29.33], [2.31, 5.86, 29.33], [1.01, 3.67, 27.47], [3.56, 3.68, 25.88], [2.26, 5.86, 25.75], [1.08, 3.61, 23.93], [3.47, 3.56, 21.83], [2.09, 5.84, 22.09], [4.89, 10.22, 30.89], [7.48, 10.22, 29.33], [6.18, 12.41, 29.33], [4.88, 10.22, 27.47], [7.5, 10.22, 25.68], [6.23, 12.39, 25.52], [4.86, 10.25, 23.86], [7.58, 9.94, 21.99], [6.37, 12.22, 22.44], [8.76, 8.04, 30.89], [3.61, 8.04, 29.33], [10.05, 10.23, 29.33], [8.75, 8.04, 27.47], [3.63, 8.02, 25.7], [10.08, 10.25, 25.82], [8.95, 8.17, 23.94], [3.76, 8.0, 22.22], [10.29, 10.23, 21.94], [8.76, 12.41, 30.89], [3.61, 12.41, 29.33], [10.05, 14.59, 29.33], [8.75, 12.4, 27.47], [3.62, 12.42, 25.77], [10.01, 14.59, 25.5], [8.98, 12.26, 23.76], [3.76, 12.47, 21.86], [9.85, 14.86, 22.32]], "relaxed_positions_A": [[3.87, 1.68, 7.51], [3.87, 7.19, 7.86], [1.93, 5.06, 8.29], [1.94, 2.44, 9.59], [3.87, 15.27, 10.11], [3.87, 5.18, 10.52], [3.87, 2.54, 11.82], [1.93, 0.45, 12.53], [1.93, 5.88, 12.61], [1.93, 1.76, 15.16], [1.93, 7.19, 15.24], [3.87, 5.1, 15.94], [3.85, 2.47, 17.28], [1.93, 0.0, 17.7], [1.97, 5.15, 18.16], [1.94, 2.5, 19.48], [3.94, 0.47, 20.31], [3.94, 5.94, 20.23], [5.8, 9.32, 7.51], [5.8, 14.83, 7.86], [3.87, 12.7, 8.29], [3.87, 10.07, 9.59], [1.93, 7.63, 10.11], [5.81, 12.82, 10.52], [5.8, 10.18, 11.82], [3.87, 8.09, 12.53], [3.87, 13.52, 12.61], [3.87, 9.4, 15.16], [3.87, 14.83, 15.24], [5.79, 12.74, 15.89], [5.76, 10.12, 17.24], [3.85, 7.65, 17.71], [3.91, 12.79, 18.12], [3.88, 10.17, 19.5], [5.92, 8.14, 20.23], [5.8, 13.56, 20.24], [7.74, 1.68, 7.51], [7.74, 7.19, 7.86], [5.8, 5.06, 8.29], [5.81, 2.44, 9.59], [7.74, 15.27, 10.11], [7.74, 5.18, 10.52], [7.74, 2.54, 11.82], [5.8, 0.45, 12.53], [5.8, 5.88, 12.61], [5.8, 1.76, 15.16], [5.8, 7.19, 15.24], [7.76, 5.1, 15.96], [7.75, 2.46, 17.27], [5.8, -0.0, 17.72], [5.8, 5.15, 18.11], [5.82, 2.54, 19.45], [7.69, 0.44, 20.24], [7.73, 5.83, 20.2], [9.67, 9.32, 7.51], [9.67, 14.83, 7.86], [7.74, 12.7, 8.29], [7.74, 10.07, 9.59], [5.8, 7.63, 10.11], [9.68, 12.82, 10.52], [9.67, 10.18, 11.82], [7.74, 8.09, 12.53], [7.74, 13.52, 12.61], [7.74, 9.4, 15.16], [7.74, 14.83, 15.24], [9.68, 12.74, 15.95], [9.72, 10.11, 17.27], [7.75, 7.65, 17.71], [7.67, 12.83, 18.09], [7.71, 10.23, 19.36], [9.54, 8.16, 20.28], [9.63, 13.42, 20.15], [4.9, 14.59, 30.99], [7.48, 14.59, 29.44], [2.31, 1.49, 29.44], [4.88, 14.58, 27.57], [7.46, 14.57, 25.48], [2.28, 1.43, 25.8], [4.76, 14.54, 23.85], [7.42, 14.59, 22.82], [2.05, 1.44, 22.06], [4.9, 1.49, 30.99], [7.48, 1.49, 29.44], [6.18, 3.67, 29.44], [4.88, 1.49, 27.57], [7.41, 1.49, 25.67], [6.16, 3.7, 25.78], [4.73, 1.73, 23.93], [7.32, 1.59, 22.57], [6.14, 3.67, 22.02], [4.9, 5.85, 30.99], [7.48, 5.85, 29.44], [6.18, 8.04, 29.44], [4.88, 5.85, 27.57], [7.41, 5.87, 25.39], [6.18, 8.04, 25.52], [4.6, 5.7, 23.82], [7.43, 5.83, 22.79], [6.25, 7.99, 22.89], [1.03, 3.67, 30.99], [3.61, 3.67, 29.44], [2.31, 5.86, 29.44], [1.01, 3.67, 27.57], [3.55, 3.68, 25.93], [2.25, 5.86, 25.8], [1.08, 3.57, 23.97], [3.48, 3.56, 21.85], [2.11, 5.81, 22.11], [4.9, 10.22, 30.99], [7.48, 10.22, 29.44], [6.18, 12.4, 29.44], [4.88, 10.22, 27.57], [7.48, 10.21, 25.73], [6.23, 12.4, 25.56], [4.85, 10.28, 23.86], [7.64, 9.93, 21.98], [6.36, 12.25, 22.46], [8.77, 8.04, 30.99], [3.61, 8.04, 29.44], [10.05, 10.22, 29.44], [8.75, 8.03, 27.57], [3.65, 8.02, 25.77], [10.09, 10.23, 25.88], [8.99, 8.16, 23.93], [3.81, 8.01, 22.19], [10.27, 10.26, 21.92], [8.77, 12.4, 30.99], [3.61, 12.4, 29.44], [10.05, 14.59, 29.44], [8.75, 12.4, 27.57], [3.61, 12.42, 25.82], [9.99, 14.6, 25.55], [8.98, 12.24, 23.78], [3.74, 12.49, 21.83], [9.81, 14.84, 22.34]], "largest_force_eV_per_A": 0.027}, "run_times": ["structure search with the learned potential PET-MAD and D3 (135 atoms): 131 s on 16 vCPUs (Intel Xeon).", "r²SCAN+rVV10 relaxation of a slab in our DFT code, 3 runs (72 to 135 atoms): 52 to 785 s each on 16 vCPUs (AMD EPYC, Intel Xeon).", "r²SCAN+rVV10 single point of a slab in our DFT code, 3 runs (72 to 135 atoms): 42 to 744 s each on 16 vCPUs (Intel Xeon).", "r²SCAN+rVV10 relaxation of a slab in our DFT code, 2 runs (63 atoms): 278 to 592 s each on 16 vCPUs (Intel Xeon).", "r²SCAN+rVV10 single point of a slab in our DFT code, 2 runs (63 atoms): 324 to 355 s each on 16 vCPUs (Intel Xeon)."]}